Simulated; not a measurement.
{"formula": "Ba3Lu2O5S", "space_group": "P4/mmm", "property": "Bader charges", "method": {"name": "r²SCAN, with Bader's analysis of the density", "program": "our DFT code", "known_error": "In our tests on over 100 crystals, our DFT code's and VASP's mean charges of an element differed by 0.01 e in the median, and by about 0.3 e at most, in perchlorates, where our DFT code's match a calculation with all the electrons."}, "notes": ["Sites are numbered by element in the order of the structure's list, and are given only where an element's atoms differ by 0.05 e or more.", "A Bader charge is not an oxidation state: in a salt it's usually smaller, and in an alloy it also counts how the atoms share the space.", "Our own script averages the atoms' charges, and gives any maximum of the density on a bond between two like atoms of a non-metal or metalloid to those atoms.", "The remaining notes are on the crystal's structure and ground state.", "The gap in r²SCAN is typically 20 to 30% too narrow, by our tests."], "values": {"mean_charges_e": {"Ba": 1.51, "Lu": 2.11, "O": -1.45, "S": -1.49}, "charges_of_unlike_sites_e": {"Ba1": 1.56, "Ba2": 1.48}, "mean_basin_volumes_Å3": {"Ba": 24.7, "Lu": 12.4, "O": 15.2, "S": 36.9}}, "structure": {"cell": {"a": 4.307, "c": 11.404}, "sites": [["Ba", "1a", 0, 0, 0], ["Ba", "2g", 0, 0, 0.3492], ["Lu", "2h", 0.5, 0.5, 0.1823], ["O", "1c", 0.5, 0.5, 0], ["O", "4i", 0, 0.5, 0.2059], ["S", "1d", 0.5, 0.5, 0.5]], "relaxed_in": "r²SCAN", "starting_structure": "a calculated one, made by putting other elements into a structure from the Materials Project or the Crystallography Open Database and relaxing it with the learned potential PET-OMat"}, "ground_state": {"method": "r²SCAN", "program": "our DFT code", "energy_above_hull_meV_per_atom": 19, "magnetic_order": "none"}, "run_times": {"this_property": ["Our DFT code, r²SCAN single point with Bader charges (11 atoms, 196 k-points): 20 s on 4 vCPUs (Intel Xeon)."]}}